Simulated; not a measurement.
{"formula": "BaPdIn2", "space_group": "Cmcm", "property": "relaxed structure and formation energy", "method": {"name": "r²SCAN", "program": "dft", "known_error": "On alloys and other crystals with few anions or none in our tests, it missed measured formation enthalpies by 0.05 eV per atom and volumes by 1.5% on average. Its competing phases and elements may have used one too. Put on one zero, their energies agreed within 0.13 meV per atom in nine of ten, but about one magnetic run in fifty ended in another state."}, "notes": ["A learned potential took the relaxation's first steps, and DFT finished it. No distortion of lower symmetry was looked for, except any that an order of spins or orbitals brings, so the crystal may be unstable against one.", "The hull is built from a list of measured and predicted phases of these elements, in the same method. Most of those were relaxed by a learned potential and then loosely by DFT, which in a few left the potential's cell as it was.", "In our tests the cohesive energies of 22 transition metals missed by 0.4 eV per atom on average, and a compound carries its elements' errors in proportion.", "The states at the Fermi level are averaged over about 0.1 eV.", "The formation energy is relative to bcc Ba, fcc Pd (ferromagnetic in r²SCAN, unlike the real metal; the moments lower that metal by about 10 meV per Pd atom) and tetragonal In.", "Our list of phases has no other structure of this formula, so none was compared.", "The relaxed crystal is itself among the listed phases, one from the Materials Project."], "structure": {"cell": {"a": 4.571, "b": 11.886, "c": 8.051}, "sites": [["Ba", "4c", 0, 0.0471, 0.25], ["Pd", "4c", 0, 0.7756, 0.25], ["In", "8f", 0, 0.3315, 0.0575]], "relaxed_in": "r²SCAN", "before_relaxation": {"source": "a calculated one from the Materials Project", "space_group": "Cmcm", "cell": {"a": 4.586, "b": 11.921, "c": 8.102}, "sites": [["Ba", "4c", 0, 0.0469, 0.25], ["Pd", "4c", 0, 0.777, 0.25], ["In", "8f", 0, 0.3298, 0.0574]]}}, "values": {"formation_energy_eV_per_atom": -0.686, "energy_above_hull_meV_per_atom": 0, "cohesive_energy_eV_per_atom": 3.42, "band_gap_eV": 0.0, "states_at_fermi_level_per_eV_per_atom": 0.43, "unenhanced_sommerfeld_coefficient_mJ_per_K2_per_mol_of_atoms": 1.01, "density_g_per_cm3": 7.19, "volume_Å3_per_atom": 27.34, "magnetic_order": "none", "dimensions_of_bonding": 3, "is_polar": false, "nearest_neighbours_Å": {"Pd–In": 2.78, "Ba–Pd": 3.23}, "neighbours": {"Ba": "3 Pd (1 at 3.23 and 2 at 3.55 Å), 10 In (4 at 3.67, 2 at 3.72 and 4 at 3.77 Å) and 2 Ba at 4.18 Å", "Pd": "6 In (2 at 2.78 and 4 at 2.84 Å) and 3 Ba (1 at 3.23 and 2 at 3.55 Å)", "In": "3 Pd (1 at 2.78 and 2 at 2.84 Å), 3 In (1 at 3.10 and 2 at 3.14 Å) and 5 Ba (2 at 3.67, 1 at 3.72 and 2 at 3.77 Å)"}, "lowest_mixture_of_other_formulas": [{"formula": "BaIn2", "space_group": "Imma", "share_of_atoms": 0.5, "formation_energy_eV_per_atom": -0.655, "structure_is_from": "the Materials Project"}, {"formula": "BaPd3In2", "space_group": "P6mm", "share_of_atoms": 0.5, "formation_energy_eV_per_atom": -0.707, "structure_is_from": "our own calculations"}], "energy_above_that_mixture_meV_per_atom": -5}, "notes_on_the_results": {"notes": ["No moments survive from a start with parallel spins."]}, "run_times": {"relaxation_and_ground_state": ["The learned potential PET-MAD, first guess at the structure, which DFT may not use (8 atoms): 17 s on 4 vCPUs (AMD EPYC).", "r²SCAN single point, 4 runs (8 atoms): from 14 s (162 k-points, light settings) to 22 s (162 k-points, spin-polarised, light settings) on 4 vCPUs (AMD EPYC), summing to 74 s.", "r²SCAN relaxation, 2 runs (8 atoms, 6 steps): 14 s (192 k-points) and 22 s (480 k-points) on 16 vCPUs (AMD EPYC).", "r²SCAN single point with band energies (8 atoms, 240 k-points, bands at 172 k-points): 15 s on 16 vCPUs (AMD EPYC).", "Together these used 20 vCPU-minutes."]}}